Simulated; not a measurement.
{"formula": "C12H12N2", "space_group": "P-1", "property": "refractive index and optical absorption", "method": {"name": "r²SCAN+rVV10 by independent particles, moved to HSE06's gap, without excitons, local fields, phonons or spin–orbit coupling", "program": "dft", "known_error": "In our tests on three crystals of molecules or rare-gas atoms the refractive index was 6 to 9% too high, partly because their relaxed cells are denser than the measured ones."}, "notes": ["Local fields, which are strong in a molecule or a molecular ion, would lower the index most along its bonds, and can halve the birefringence.", "The onsets rest on HSE06's gap, which is too narrow in such crystals, and leave out excitons, which lower a real edge and so take back much of that error, or reverse it. In our two tests, that gap lay 0.3 and 0.4 eV above the measured edge of absorption.", "Coordinates of k are in the reciprocal axes of the conventional cell.", "The remaining notes are on the crystal's structure and ground state.", "In a crystal of molecules, the gap in r²SCAN+rVV10 was typically 35 to 45% narrower than by G₀W₀ in our tests."], "structure": {"cell": {"a": 5.789, "b": 7.872, "c": 10.412, "alpha": 95.81, "beta": 90.9, "gamma": 95.17}, "sites": [["C", "2i", 0.0181, 0.2943, 0.0911], ["C", "2i", 0.0744, 0.3437, 0.3214], ["C", "2i", 0.1439, 0.2695, 0.2003], ["C", "2i", 0.1726, 0.6091, 0.8984], ["C", "2i", 0.2231, 0.5366, 0.7765], ["C", "2i", 0.2689, 0.1002, 0.649], ["C", "2i", 0.3013, 0.7748, 0.2397], ["C", "2i", 0.3213, 0.0738, 0.7758], ["C", "2i", 0.3539, 0.7499, 0.3671], ["C", "2i", 0.376, 0.2175, 0.4392], ["C", "2i", 0.431, 0.1888, 0.5765], ["C", "2i", 0.4639, 0.863, 0.1681], ["H", "2i", 0.0707, 0.2399, -0.0027], ["H", "2i", 0.1509, 0.4021, 0.5137], ["H", "2i", 0.1009, 0.0511, 0.6059], ["H", "2i", 0.1332, 0.7246, 0.1976], ["H", "2i", 0.195, 0.0022, 0.83], ["H", "2i", 0.2743, 0.5864, 0.9819], ["H", "2i", 0.2267, 0.6826, 0.4235], ["H", "2i", 0.294, 0.1968, 0.1937], ["H", "2i", 0.3666, 0.457, 0.7633], ["H", "2i", 0.3309, 0.0935, 0.3827], ["H", "2i", 0.4236, 0.8824, 0.0687], ["H", "2i", 0.4692, 0.7223, 0.6032], ["N", "2i", 0.1044, 0.5572, 0.669], ["N", "2i", 0.1807, 0.3198, 0.4339]], "relaxed_in": "r²SCAN+rVV10", "starting_structure": "a measured one from the Crystallography Open Database"}, "values": {"refractive_index_at_long_wavelengths": 1.79, "electronic_permittivity": 3.2, "refractive_index_at_589_nm": 1.84, "refractive_index_at_589_nm_by_polarisation": {"nearly perpendicular to the ac plane": 1.66, "at 30° from a": 1.81, "at 30° from c": 2.04}, "birefringence_at_long_wavelengths": 0.335, "birefringence_at_589_nm": 0.383, "abbe_number": 20, "onset_of_direct_absorption_at_1_per_μm_eV": 4.07, "onset_above_band_gap_eV": 0.12, "onset_of_direct_absorption_at_10_per_μm_eV": 4.12, "direct_absorption_at_589_nm_per_μm": 0, "efficiency_of_an_ideal_solar_cell_0.5_μm_thick_by_direct_absorption_percent": 0.0}, "ground_state": {"method": "r²SCAN+rVV10", "program": "dft", "energy_above_hull_meV_per_atom": 158, "magnetic_order": "none"}, "notes_on_the_results": {"notes": ["Every transition is moved up by 0.80 eV, which makes the least direct gap 3.95 eV, as in HSE06. That is also its band gap.", "The transition across r²SCAN+rVV10's least direct gap, at the zone-boundary point k = (0.5, −0.5, 0), is forbidden or nearly so: its Kane energy 2|p|²/m is under 0.01 eV. The first transition at that point whose mean Kane energy is 1 eV or more lies 0.18 eV higher.", "Some polarisation reaches 1 per μm at 4.06 eV, and at 4.31 eV all of them do, a spread of 0.25 eV. The first polarisation lies at 37° from a and the last at 39° from b, 86° apart.", "Up to 11 eV, the mean ε₂, smoothed by 0.1 eV, has 5 peaks, of which the lowest in energy and the most prominent are 2.3 at 4.3 eV, 3.7 at 5.4 eV, 5.4 at 6.3 eV and 2.0 at 7.5 eV.", "The remaining notes are on the crystal's structure and ground state.", "Its volume ends 5% smaller than in the measured structure from which it began. The calculation leaves out thermal and zero-point expansion."]}, "run_times": {"this_property": ["HSE06 single point with band energies (52 atoms, 12 k-points, bands at 4 k-points): 19 s on 16 vCPUs (AMD EPYC).", "r²SCAN+rVV10 single point with independent-particle optics (52 atoms, 40 k-points, 189 bands, k·p interpolation between the k-points): 33 s on 16 vCPUs (AMD EPYC).", "r²SCAN+rVV10 single point with independent-particle optics (52 atoms, 40 k-points, 1 k-point for the optics, 71 empty bands): 23 s on 16 vCPUs (AMD EPYC).", "Together these used 20 vCPU-minutes."]}}